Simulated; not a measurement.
{"formula": "Ca3Ni2In2", "space_group": "Pbcm", "property": "Bader charges", "method": {"name": "r²SCAN, with Bader's analysis of the density", "program": "our DFT code", "known_error": "In our tests on over 100 crystals, our DFT code's and VASP's mean charges of an element differed by 0.01 e in the median, and by about 0.3 e at most, in perchlorates, where our DFT code's match a calculation with all the electrons."}, "notes": ["Sites are numbered by element in the order of the structure's list, and are given only where an element's atoms differ by 0.05 e or more.", "A Bader charge is not an oxidation state: in a salt it's usually smaller, and in an alloy it also counts how the atoms share the space.", "Our own script averages the atoms' charges, and gives any maximum of the density on a bond between two like atoms of a non-metal or metalloid to those atoms.", "Electrons between the atoms, as in an electride, count as an atom's unless the density has a maximum there."], "values": {"mean_charges_e": {"Ca": 1.32, "Ni": -0.98, "In": -0.99}, "charges_of_unlike_sites_e": {"In1": -0.65, "In2": -1.32}, "mean_basin_volumes_Å3": {"Ca": 15.7, "Ni": 23.8, "In": 35.3}}, "structure": {"cell": {"a": 5.883, "b": 8.283, "c": 13.563}, "sites": [["Ca", "4d", 0.1432, 0.2424, 0.25], ["Ca", "8e", 0.3462, 0.6038, 0.5955], ["Ni", "8e", 0.1203, 0.53, 0.0862], ["In", "4c", 0.1359, 0.25, 0], ["In", "4d", 0.3368, 0.5905, 0.25]], "relaxed_in": "r²SCAN", "starting_structure": "a calculated one from the Alexandria database"}, "ground_state": {"method": "r²SCAN", "program": "our DFT code", "energy_above_hull_meV_per_atom": 37, "magnetic_order": "none"}, "run_times": {"this_property": ["Our DFT code, r²SCAN single point with Bader charges (28 atoms, 140 k-points): 84 s on 16 vCPUs (Intel Xeon)."]}}